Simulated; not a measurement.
{"material": "Pt₂Si on AlGaSb₂(001)", "family": "semiconductors under one contact", "design": {"semiconductor": "AlGaSb2", "face": "(001)", "contact": "Pt2Si"}, "name": "Pt₂Si on AlGaSb₂(001)", "semiconductor": "AlGaSb2", "semiconductor_face": "(001)", "contact": "Pt2Si", "contact_structure": "ThH₂ type", "contact_space_group": "I4/mmm", "spin": "none, so any magnetic order is left out", "terminating_element": null, "segregated_element": null, "method": "Periodic cells of alternating semiconductor and contact, each with two interfaces and its own orientation of the contact, which takes the strain. The learned potential PET-MAD chose each cell's endings and arrangement. Our DFT code then relaxed all but the semiconductor's middle in r²SCAN (PAW, 480 eV). A barrier joins r²SCAN's Fermi level to the bulk's HSE06 band edges through the electrostatic potential in that middle, with spin–orbit coupling in the valence edge. It and the interface energy are means of the cell's two interfaces. The interface energy is against the bulk semiconductor and the strained contact, whose strain energy is the learned potential's, at the chemical potentials given, which are in the middle of any range that is left free, and against the pure element for any added atoms. That with no reservoir has each cell at the potentials that favour it least, of those that the two crystals allow with the difference between the two mixed elements held as given. A relaxation has settled once its forces are under 0.12 eV/Å and the next step promises under 0.03 eV, or once they are under 0.35 eV/Å and two steps have gained under 0.03 eV.", "check_against_measurements": {"summary": "The calculated electron barriers were compared with 84 published values, for cleanly laid metals and a few silicides on 16 semiconductors, and their difference between two semiconductors under one contact was 0.42 eV off (root mean square), or 0.38 eV without two partly finished cases. Diamond, SiC, GaN and ZnO were then set aside, as their barriers had been 0.6 to 1.2 eV off in separate checks of changing the contact, and on the other eleven it was 0.30 eV off, against 0.58 eV for predicting none, with barriers that were 0.16 eV too low on average, and nearly 0.4 eV on ZnS, ZnTe and CdTe. The difference between two contacts on one III–V crystal was worse than predicting none, and so was that between two nitrides or other such compounds on Si or Ge. On Ge, counting a later comparison, six of the seven contacts that were calculated under 0.35 eV measure 0.49 to 0.60. The ordered alloys, InAs, GaSb, AlSb, AlP, BP, BAs, BeTe, CdSe, the polar faces of CdS, compound contacts on any of these but Si and Ge, hole barriers, interface energies and the effect of changing the face are unchecked.", "properties": {"electron barrier": {"bar": "missed, with an error in a change of 0.42 eV, against a bar of 0.40 and 1.50 for predicting no change, once two partly finished cases are counted", "least_change_taken_as_resolved": "0.45 eV"}}, "failed": {"a barrier's change between two contacts on one III–V crystal": "an error in a change of 0.22 eV, against a bar of 0.40 and 0.17 for predicting no change", "a barrier's change between two nitrides or other such compounds on Si or Ge": "an error in a change of 0.36 eV, against a bar of 0.40 and 0.26 for predicting no change"}}, "notes": ["every interface is clean and at 0 K; the search lets the outer 3 to 4 Å of each crystal mix, which for a reactive metal can take up most or all of the contact, as that may be only 11 Å thick", "the search is short and can miss the lowest arrangement, and the barriers have no image lowering or band bending", "the k-mesh is shifted to leave out the zone's centre, so states at a band's very edge aren't sampled; a negative barrier means that the Fermi level lies in the band, and its size is rough", "VASP supplied the band edges' small steps from the k-mesh to the true extrema, and the spin–orbit shift", "the two mixed elements' chemical potentials differ as the energies of formation of AlSb and GaSb do, or as nearly as the contact allows", "AlGaSb₂ is an ordered crystal, which stands for the alloy with equal parts", "a parent compound's calculated gap is 0.2 to 0.4 eV too narrow, so this crystal's is probably narrower than the real alloy's"], "caution": "Some of these results are doubtful; see the notes after them.", "electron_barrier_eV": 0.42, "hole_barrier_eV": 0.43, "hse06_band_gap_eV": 0.85, "interface_energy_J_per_m2": 0.14, "interface_energy_with_no_reservoir_J_per_m2": 0.87, "values_are": "means over the cells", "cells_without_a_result": 0, "barrier_standard_error_eV": 0.1, "barrier_standard_error_is": "from these cells' scatter", "chemical_potentials_against_the_elements_eV": {"Al": -0.3, "Ga": -0.23, "Sb": -0.23, "Pt": -0.58, "Si": -1.16}, "cells": [{"contact_face": "(001)", "contact_strains_percent": [-1.1, -1.1], "area_angstrom2": 76.0, "formula": "Al20Ga17Pt52Sb33Si20", "electron_barrier_eV": 0.52, "hole_barrier_eV": 0.32, "interface_energy_J_per_m2": 0.07, "rough_electron_barriers_at_the_semiconductors_upper_and_lower_faces_from_the_field_in_its_middle_eV": [0.58, 0.47], "k_mesh": [4, 4, 1], "largest_force_eV_per_angstrom": 0.025, "relaxation_settled": true, "thickest_mixed_layer_angstrom": 1.1, "contact_atoms": 72, "contact_atoms_over_3.6_angstrom_from_the_semiconductors": 49, "structure_from_the_learned_potential": {"lattice_angstrom": [[8.716, 0.0, 0.0], [0.0, 8.716, 0.0], [-3.153, -1.797, 41.007]], "species": ["Pt", "Pt", "Pt", "Pt", "Pt", "Pt", "Pt", "Pt", "Pt", "Pt", "Si", "Si", "Si", "Si", "Si", "Pt", "Pt", "Pt", "Pt", "Pt", "Pt", "Pt", "Pt", "Pt", "Pt", "Al", "Al", "Al", "Al", "Sb", "Pt", "Sb", "Sb", "Sb", "Sb", "Ga", "Ga", "Ga", "Ga", "Sb", "Sb", "Sb", "Sb", "Al", "Al", "Al", "Al", "Sb", "Sb", "Sb", "Sb", "Ga", "Ga", "Ga", "Ga", "Sb", "Sb", "Sb", "Sb", "Al", "Al", "Al", "Al", "Sb", "Sb", "Sb", "Sb", "Ga", "Ga", "Ga", "Ga", "Sb", "Sb", "Sb", "Sb", "Al", "Al", "Al", "Al", "Sb", "Sb", "Sb", "Sb", "Ga", "Ga", "Ga", "Ga", "Sb", "Sb", "Sb", "Sb", "Pt", "Al", "Al", "Al", "Ga", "Al", "Pt", "Pt", "Pt", "Pt", "Pt", "Pt", "Pt", "Pt", "Pt", "Pt", "Si", "Si", "Si", "Si", "Si", "Pt", "Pt", "Pt", "Pt", "Pt", "Pt", "Pt", "Pt", "Pt", "Pt", "Si", "Si", "Si", "Si", "Si", "Pt", "Pt", "Pt", "Pt", "Pt", "Pt", "Pt", "Pt", "Pt", "Pt", "Si", "Si", "Si", "Si", "Si"], "cartesian_positions_angstrom": [[3.923, 7.427, -16.176], [0.437, 5.677, -16.174], [6.538, 6.553, -16.178], [2.18, 2.195, -16.163], [3.055, 4.803, -16.164], [4.792, 1.328, -16.169], [1.304, 8.302, -16.155], [8.288, 3.062, -16.171], [5.668, 3.934, -16.154], [7.41, 0.456, -16.147], [2.182, 6.552, -14.674], [7.404, 4.78, -14.65], [5.675, 8.324, -14.648], [3.936, 3.062, -14.623], [0.429, 1.328, -14.619], [6.54, 6.551, -13.235], [0.447, 5.645, -13.22], [3.915, 7.459, -13.221], [3.076, 4.802, -13.177], [1.288, 8.3, -13.172], [2.181, 2.195, -13.168], [4.8, 1.327, -13.157], [8.28, 3.06, -13.156], [5.68, 3.928, -13.104], [7.398, 0.46, -13.1], [4.84, 5.769, -11.649], [8.24, 7.335, -11.647], [3.021, 0.429, -11.569], [1.348, 3.96, -11.566], [6.539, 2.198, -11.269], [2.181, 6.543, -10.98], [0.658, 2.351, -9.28], [3.704, 1.999, -9.274], [0.211, 6.67, -9.196], [4.144, 6.402, -9.194], [0.051, 0.124, -7.713], [0.024, 4.409, -7.706], [4.334, -0.062, -7.702], [4.306, 4.229, -7.712], [6.537, 8.716, -6.152], [6.537, 4.358, -6.152], [2.179, 0.0, -6.152], [2.179, 4.358, -6.152], [6.537, 6.537, -4.608], [6.537, 2.179, -4.608], [2.179, 6.537, -4.608], [2.179, 2.179, -4.608], [8.716, 6.537, -3.064], [0.0, 2.179, -3.064], [4.358, 6.537, -3.064], [4.358, 2.179, -3.064], [0.0, 0.0, -1.532], [0.0, 4.358, -1.532], [4.358, 0.0, -1.532], [4.358, 4.358, -1.532], [6.537, 8.716, 0.0], [6.537, 4.358, 0.0], [2.179, 0.0, 0.0], [2.179, 4.358, 0.0], [6.537, 6.537, 1.544], [6.537, 2.179, 1.544], [2.179, 6.537, 1.544], [2.179, 2.179, 1.544], [8.716, 6.537, 3.088], [0.0, 2.179, 3.088], [4.358, 6.537, 3.088], [4.358, 2.179, 3.088], [0.0, 0.0, 4.62], [0.0, 4.358, 4.62], [4.358, 0.0, 4.62], [4.358, 4.358, 4.62], [6.537, 8.716, 6.152], [6.537, 4.358, 6.152], [2.179, 0.0, 6.152], [2.179, 4.358, 6.152], [6.514, 6.532, 7.696], [6.524, 2.179, 7.691], [2.158, 6.515, 7.713], [2.204, 2.206, 7.67], [0.023, 2.031, 9.185], [4.356, 2.403, 9.24], [4.348, 6.632, 9.256], [8.679, 6.32, 9.269], [4.163, 0.189, 10.647], [8.709, 8.528, 10.711], [0.034, 4.105, 10.841], [4.695, 4.554, 10.929], [6.429, 0.352, 11.967], [2.084, 8.585, 12.322], [2.604, 4.392, 12.607], [6.531, 5.093, 13.248], [0.084, 3.787, 13.233], [6.966, 2.187, 13.913], [1.013, 1.507, 14.2], [2.515, 6.615, 14.213], [4.067, 2.927, 14.246], [5.974, 8.113, 14.316], [5.998, 3.89, 15.669], [7.775, 0.437, 15.726], [0.755, 5.634, 15.74], [5.124, 1.277, 15.778], [6.907, 6.44, 15.79], [1.617, 8.29, 15.842], [3.383, 4.807, 15.847], [4.237, 7.383, 15.863], [8.619, 3.068, 15.904], [2.519, 2.169, 16.039], [8.643, 7.337, 17.258], [5.131, 5.634, 17.285], [6.862, 2.123, 17.297], [1.644, 3.998, 17.334], [3.378, 0.37, 17.349], [5.992, 3.886, 18.762], [7.753, 0.384, 18.785], [5.136, 1.268, 18.815], [8.612, 3.017, 18.804], [6.876, 6.494, 18.799], [4.262, 7.365, 18.844], [1.638, 8.239, 18.852], [0.764, 5.642, 18.869], [3.386, 4.768, 18.867], [2.516, 2.151, 18.895], [4.287, 3.024, 20.331], [0.755, 1.267, 20.325], [6.021, 8.242, 20.312], [2.511, 6.504, 20.354], [7.72, 4.753, 20.317], [5.136, 1.27, 21.825], [1.64, 8.245, 21.851], [6.871, 6.5, 21.832], [3.388, 4.758, 21.856], [8.613, 3.012, 21.812], [2.517, 2.142, 21.836], [7.744, 0.396, 21.829], [4.262, 7.377, 21.836], [0.764, 5.625, 21.856], [6.003, 3.888, 21.843], [5.135, 5.639, 23.347], [1.638, 3.874, 23.342], [6.882, 2.139, 23.337], [3.393, 0.402, 23.342], [8.605, 7.376, 23.346]]}, "structure_relaxed_in_r2scan": {"lattice_angstrom": [[8.716, 0.0, 0.0], [0.0, 8.716, 0.0], [-3.157, -1.779, 41.035]], "species": ["Pt", "Pt", "Pt", "Pt", "Pt", "Pt", "Pt", "Pt", "Pt", "Pt", "Si", "Si", "Si", "Si", "Si", "Pt", "Pt", "Pt", "Pt", "Pt", "Pt", "Pt", "Pt", "Pt", "Pt", "Al", "Al", "Al", "Al", "Sb", "Pt", "Sb", "Sb", "Sb", "Sb", "Ga", "Ga", "Ga", "Ga", "Sb", "Sb", "Sb", "Sb", "Al", "Al", "Al", "Al", "Sb", "Sb", "Sb", "Sb", "Ga", "Ga", "Ga", "Ga", "Sb", "Sb", "Sb", "Sb", "Al", "Al", "Al", "Al", "Sb", "Sb", "Sb", "Sb", "Ga", "Ga", "Ga", "Ga", "Sb", "Sb", "Sb", "Sb", "Al", "Al", "Al", "Al", "Sb", "Sb", "Sb", "Sb", "Ga", "Ga", "Ga", "Ga", "Sb", "Sb", "Sb", "Sb", "Pt", "Al", "Al", "Al", "Ga", "Al", "Pt", "Pt", "Pt", "Pt", "Pt", "Pt", "Pt", "Pt", "Pt", "Pt", "Si", "Si", "Si", "Si", "Si", "Pt", "Pt", "Pt", "Pt", "Pt", "Pt", "Pt", "Pt", "Pt", "Pt", "Si", "Si", "Si", "Si", "Si", "Pt", "Pt", "Pt", "Pt", "Pt", "Pt", "Pt", "Pt", "Pt", "Pt", "Si", "Si", "Si", "Si", "Si"], "cartesian_positions_angstrom": [[3.919, 7.42, -16.179], [0.431, 5.67, -16.138], [6.535, 6.547, -16.188], [2.174, 2.192, -16.185], [3.048, 4.8, -16.158], [4.784, 1.328, -16.183], [1.303, 8.297, -16.141], [8.287, 3.054, -16.172], [5.669, 3.935, -16.162], [7.403, 0.449, -16.166], [2.173, 6.547, -14.665], [7.41, 4.78, -14.646], [5.662, 8.312, -14.665], [3.923, 3.056, -14.636], [0.426, 1.325, -14.625], [6.533, 6.549, -13.239], [0.449, 5.644, -13.196], [3.9, 7.451, -13.23], [3.064, 4.801, -13.184], [1.288, 8.297, -13.175], [2.176, 2.193, -13.168], [4.792, 1.321, -13.174], [8.28, 3.059, -13.152], [5.671, 3.932, -13.138], [7.395, 0.447, -13.142], [4.832, 5.764, -11.654], [8.23, 7.342, -11.646], [3.023, 0.43, -11.572], [1.344, 3.952, -11.559], [6.528, 2.185, -11.312], [2.174, 6.548, -10.99], [0.705, 2.308, -9.274], [3.661, 2.052, -9.269], [0.174, 6.637, -9.206], [4.171, 6.448, -9.204], [0.056, 0.09, -7.71], [0.034, 4.368, -7.703], [4.325, -0.011, -7.7], [4.305, 4.275, -7.714], [6.537, 8.716, -6.152], [6.537, 4.358, -6.152], [2.179, 0.0, -6.152], [2.179, 4.358, -6.152], [6.537, 6.537, -4.608], [6.537, 2.179, -4.608], [2.179, 6.537, -4.608], [2.179, 2.179, -4.608], [8.716, 6.537, -3.064], [0.0, 2.179, -3.064], [4.358, 6.537, -3.064], [4.358, 2.179, -3.064], [0.0, 0.0, -1.532], [0.0, 4.358, -1.532], [4.358, 0.0, -1.532], [4.358, 4.358, -1.532], [6.537, 8.716, 0.0], [6.537, 4.358, 0.0], [2.179, 0.0, 0.0], [2.179, 4.358, 0.0], [6.537, 6.537, 1.544], [6.537, 2.179, 1.544], [2.179, 6.537, 1.544], [2.179, 2.179, 1.544], [8.716, 6.537, 3.088], [0.0, 2.179, 3.088], [4.358, 6.537, 3.088], [4.358, 2.179, 3.088], [0.0, 0.0, 4.62], [0.0, 4.358, 4.62], [4.358, 0.0, 4.62], [4.358, 4.358, 4.62], [6.537, 8.716, 6.152], [6.537, 4.358, 6.152], [2.179, 0.0, 6.152], [2.179, 4.358, 6.152], [6.534, 6.533, 7.704], [6.544, 2.175, 7.7], [2.186, 6.512, 7.731], [2.215, 2.208, 7.683], [0.039, 2.041, 9.21], [4.376, 2.387, 9.242], [4.379, 6.616, 9.278], [8.701, 6.344, 9.282], [4.184, 0.179, 10.665], [8.754, 8.544, 10.731], [0.079, 4.127, 10.844], [4.762, 4.52, 10.944], [6.463, 0.359, 11.983], [2.118, 8.589, 12.35], [2.585, 4.362, 12.492], [6.579, 5.125, 13.204], [0.09, 3.747, 13.233], [6.935, 2.193, 13.94], [1.01, 1.493, 14.242], [2.478, 6.553, 14.204], [3.969, 2.971, 14.256], [5.977, 8.12, 14.329], [5.964, 3.904, 15.606], [7.768, 0.437, 15.748], [0.729, 5.64, 15.766], [5.098, 1.28, 15.768], [6.888, 6.449, 15.812], [1.609, 8.275, 15.847], [3.352, 4.815, 15.899], [4.21, 7.389, 15.851], [8.602, 3.078, 15.908], [2.495, 2.171, 16.084], [8.637, 7.344, 17.282], [5.122, 5.661, 17.283], [6.834, 2.133, 17.259], [1.616, 4.015, 17.368], [3.356, 0.364, 17.371], [5.98, 3.896, 18.694], [7.74, 0.402, 18.79], [5.122, 1.28, 18.804], [8.59, 3.025, 18.801], [6.863, 6.508, 18.808], [4.254, 7.376, 18.872], [1.63, 8.252, 18.902], [0.745, 5.656, 18.91], [3.376, 4.781, 18.888], [2.506, 2.165, 18.932], [4.308, 3.045, 20.323], [0.733, 1.29, 20.338], [6.014, 8.254, 20.316], [2.503, 6.507, 20.375], [7.673, 4.745, 20.313], [5.126, 1.286, 21.838], [1.629, 8.258, 21.88], [6.865, 6.508, 21.861], [3.385, 4.766, 21.884], [8.594, 3.026, 21.837], [2.507, 2.16, 21.864], [7.729, 0.409, 21.842], [4.255, 7.387, 21.865], [0.752, 5.631, 21.878], [5.994, 3.903, 21.873], [5.143, 5.64, 23.382], [1.62, 3.886, 23.367], [6.862, 2.164, 23.361], [3.387, 0.42, 23.366], [8.59, 7.381, 23.367]]}}, {"contact_face": "(100)", "contact_strains_percent": [4.2, 3.4], "area_angstrom2": 76.0, "formula": "Al22Ga16Pt42Sb32Si17", "electron_barrier_eV": 0.32, "hole_barrier_eV": 0.53, "interface_energy_J_per_m2": 0.21, "rough_electron_barriers_at_the_semiconductors_upper_and_lower_faces_from_the_field_in_its_middle_eV": [0.23, 0.4], "k_mesh": [4, 2, 1], "largest_force_eV_per_angstrom": 0.086, "relaxation_settled": true, "thickest_mixed_layer_angstrom": 1.8, "contact_atoms": 59, "contact_atoms_over_3.6_angstrom_from_the_semiconductors": 27, "structure_from_the_learned_potential": {"lattice_angstrom": [[4.358, 4.358, 0.0], [-8.716, 8.716, 0.0], [5.37, -2.511, 38.251]], "species": ["Pt", "Si", "Si", "Pt", "Pt", "Pt", "Si", "Pt", "Pt", "Si", "Pt", "Pt", "Al", "Pt", "Pt", "Al", "Pt", "Pt", "Al", "Al", "Al", "Sb", "Sb", "Sb", "Sb", "Ga", "Ga", "Ga", "Ga", "Sb", "Sb", "Sb", "Sb", "Al", "Al", "Al", "Al", "Sb", "Sb", "Sb", "Sb", "Ga", "Ga", "Ga", "Ga", "Sb", "Sb", "Sb", "Sb", "Al", "Al", "Al", "Al", "Sb", "Sb", "Sb", "Sb", "Ga", "Ga", "Ga", "Ga", "Sb", "Sb", "Sb", "Sb", "Al", "Al", "Al", "Al", "Sb", "Sb", "Sb", "Sb", "Ga", "Ga", "Ga", "Ga", "Sb", "Sb", "Sb", "Sb", "Pt", "Al", "Al", "Al", "Al", "Pt", "Pt", "Pt", "Al", "Pt", "Pt", "Si", "Pt", "Pt", "Pt", "Pt", "Si", "Si", "Si", "Pt", "Pt", "Si", "Si", "Si", "Pt", "Pt", "Pt", "Pt", "Pt", "Pt", "Si", "Si", "Si", "Pt", "Pt", "Pt", "Pt", "Pt", "Pt", "Si", "Si", "Si", "Pt", "Pt", "Pt", "Pt", "Pt", "Pt"], "cartesian_positions_angstrom": [[-3.933, 10.505, -13.774], [-1.407, 10.075, -13.794], [1.497, 7.115, -13.776], [-0.957, 7.535, -13.797], [-3.323, 5.347, -13.795], [-6.153, 8.175, -13.718], [-4.318, 12.969, -13.685], [-0.341, 2.339, -13.708], [1.887, 4.63, -13.666], [-4.999, 9.358, -11.941], [-2.509, 9.008, -11.941], [-1.838, 3.874, -11.912], [-2.14, 6.436, -11.84], [-7.441, 9.607, -11.728], [-5.401, 11.855, -11.71], [0.753, 3.488, -11.704], [0.375, 6.04, -11.688], [-4.668, 6.892, -11.68], [0.016, 8.638, -11.53], [2.839, 5.66, -11.273], [-7.077, 7.127, -11.069], [0.09, 2.033, -9.297], [-4.475, 11.034, -9.202], [-0.553, 6.426, -9.224], [-3.759, 6.6, -9.204], [0.002, 8.702, -7.771], [-4.355, 8.775, -7.739], [0.005, 0.014, -7.614], [-0.009, 4.266, -7.723], [-2.179, 8.716, -6.152], [-6.537, 8.716, -6.152], [2.179, 4.358, -6.152], [-2.179, 4.358, -6.152], [-2.179, 6.537, -4.608], [-2.179, 10.896, -4.608], [2.179, 2.179, -4.608], [2.179, 6.537, -4.608], [0.0, 6.537, -3.064], [-4.358, 6.537, -3.064], [-4.358, 10.896, -3.064], [0.0, 2.179, -3.064], [0.0, 8.716, -1.532], [-4.358, 8.716, -1.532], [0.0, 0.0, -1.532], [0.0, 4.358, -1.532], [-2.179, 8.716, 0.0], [-6.537, 8.716, 0.0], [2.179, 4.358, 0.0], [-2.179, 4.358, 0.0], [-2.179, 6.537, 1.544], [-2.179, 10.896, 1.544], [2.179, 2.179, 1.544], [2.179, 6.537, 1.544], [0.0, 6.537, 3.088], [-4.358, 6.537, 3.088], [-4.358, 10.896, 3.088], [0.0, 2.179, 3.088], [0.0, 8.716, 4.62], [-4.358, 8.716, 4.62], [0.0, 0.0, 4.62], [0.0, 4.358, 4.62], [-2.179, 8.716, 6.152], [-6.537, 8.716, 6.152], [2.179, 4.358, 6.152], [-2.179, 4.358, 6.152], [-2.231, 6.53, 7.702], [-2.271, 10.896, 7.668], [2.221, 2.172, 7.718], [2.281, 6.547, 7.643], [0.071, 6.54, 9.087], [-4.497, 6.463, 9.225], [0.05, 2.176, 9.282], [-4.35, 10.842, 9.381], [0.06, 4.456, 10.688], [-0.061, 8.595, 10.734], [4.289, 4.374, 10.863], [-4.35, 8.547, 10.87], [-2.191, 4.858, 12.031], [-2.148, 7.749, 12.305], [-6.238, 9.138, 12.757], [1.516, 4.876, 12.984], [-0.185, 0.547, 13.214], [1.069, 2.549, 14.4], [-1.922, 4.573, 14.7], [-4.67, 7.464, 14.741], [0.424, 6.756, 14.93], [-2.108, 7.28, 14.928], [-7.184, 7.864, 15.018], [-5.162, 10.115, 15.02], [-2.62, 9.766, 15.062], [-1.334, 2.153, 15.127], [-4.418, 4.989, 15.184], [3.507, 3.816, 15.244], [2.023, 2.817, 16.86], [-0.821, 5.683, 16.847], [-3.73, 8.59, 17.001], [-2.91, 3.487, 17.004], [-3.282, 6.104, 16.989], [-0.405, 3.244, 17.004], [-6.221, 9.023, 17.044], [-5.837, 6.53, 17.06], [0.048, 0.659, 17.084], [0.301, 6.817, 18.857], [-2.581, 9.72, 18.888], [3.216, 3.901, 18.878], [-2.187, 7.225, 18.867], [-5.091, 10.141, 18.886], [0.728, 4.346, 18.814], [-1.514, 2.06, 18.9], [-4.413, 4.96, 18.844], [-7.334, 7.866, 18.94], [-0.402, 3.21, 20.732], [-3.31, 6.091, 20.742], [-6.2, 8.996, 20.773], [-2.928, 3.592, 20.751], [-5.803, 6.459, 20.751], [0.003, 0.679, 20.773], [2.093, 2.806, 20.744], [-0.8, 5.71, 20.724], [-3.689, 8.603, 20.781], [3.226, 3.926, 22.608], [0.31, 6.84, 22.62], [-2.559, 9.699, 22.668], [0.707, 4.352, 22.593], [-2.177, 7.181, 22.65], [-5.082, 10.13, 22.646], [-7.318, 7.822, 22.623], [-1.537, 2.07, 22.618], [-4.436, 4.999, 22.648]]}, "structure_relaxed_in_r2scan": {"lattice_angstrom": [[4.358, 4.358, 0.0], [-8.716, 8.716, 0.0], [5.405, -2.494, 38.241]], "species": ["Pt", "Si", "Si", "Pt", "Pt", "Pt", "Si", "Pt", "Pt", "Si", "Pt", "Pt", "Al", "Pt", "Pt", "Al", "Pt", "Pt", "Al", "Al", "Al", "Sb", "Sb", "Sb", "Sb", "Ga", "Ga", "Ga", "Ga", "Sb", "Sb", "Sb", "Sb", "Al", "Al", "Al", "Al", "Sb", "Sb", "Sb", "Sb", "Ga", "Ga", "Ga", "Ga", "Sb", "Sb", "Sb", "Sb", "Al", "Al", "Al", "Al", "Sb", "Sb", "Sb", "Sb", "Ga", "Ga", "Ga", "Ga", "Sb", "Sb", "Sb", "Sb", "Al", "Al", "Al", "Al", "Sb", "Sb", "Sb", "Sb", "Ga", "Ga", "Ga", "Ga", "Sb", "Sb", "Sb", "Sb", "Pt", "Al", "Al", "Al", "Al", "Pt", "Pt", "Pt", "Al", "Pt", "Pt", "Si", "Pt", "Pt", "Pt", "Pt", "Si", "Si", "Si", "Pt", "Pt", "Si", "Si", "Si", "Pt", "Pt", "Pt", "Pt", "Pt", "Pt", "Si", "Si", "Si", "Pt", "Pt", "Pt", "Pt", "Pt", "Pt", "Si", "Si", "Si", "Pt", "Pt", "Pt", "Pt", "Pt", "Pt"], "cartesian_positions_angstrom": [[-3.951, 10.53, -13.756], [-1.428, 10.1, -13.747], [1.476, 7.145, -13.756], [-0.987, 7.56, -13.793], [-3.331, 5.365, -13.79], [-6.136, 8.205, -13.699], [-4.336, 12.995, -13.657], [-0.357, 2.378, -13.71], [1.848, 4.646, -13.663], [-5.019, 9.4, -11.896], [-2.534, 9.009, -11.927], [-1.861, 3.877, -11.892], [-2.146, 6.439, -11.866], [-7.492, 9.611, -11.74], [-5.404, 11.905, -11.709], [0.735, 3.494, -11.682], [0.355, 6.056, -11.679], [-4.642, 6.909, -11.658], [-0.007, 8.659, -11.512], [2.819, 5.688, -11.241], [-7.068, 7.135, -11.127], [0.052, 2.03, -9.266], [-4.419, 11.028, -9.212], [-0.585, 6.453, -9.199], [-3.756, 6.582, -9.175], [-0.003, 8.704, -7.742], [-4.358, 8.786, -7.728], [0.006, 0.005, -7.61], [-0.006, 4.264, -7.718], [-2.179, 8.716, -6.152], [-6.537, 8.716, -6.152], [2.179, 4.358, -6.152], [-2.179, 4.358, -6.152], [-2.179, 6.537, -4.608], [-2.179, 10.896, -4.608], [2.179, 2.179, -4.608], [2.179, 6.537, -4.608], [0.0, 6.537, -3.064], [-4.358, 6.537, -3.064], [-4.358, 10.896, -3.064], [0.0, 2.179, -3.064], [0.0, 8.716, -1.532], [-4.358, 8.716, -1.532], [0.0, 0.0, -1.532], [0.0, 4.358, -1.532], [-2.179, 8.716, 0.0], [-6.537, 8.716, 0.0], [2.179, 4.358, 0.0], [-2.179, 4.358, 0.0], [-2.179, 6.537, 1.544], [-2.179, 10.896, 1.544], [2.179, 2.179, 1.544], [2.179, 6.537, 1.544], [0.0, 6.537, 3.088], [-4.358, 6.537, 3.088], [-4.358, 10.896, 3.088], [0.0, 2.179, 3.088], [0.0, 8.716, 4.62], [-4.358, 8.716, 4.62], [0.0, 0.0, 4.62], [0.0, 4.358, 4.62], [-2.179, 8.716, 6.152], [-6.537, 8.716, 6.152], [2.179, 4.358, 6.152], [-2.179, 4.358, 6.152], [-2.222, 6.528, 7.714], [-2.283, 10.894, 7.687], [2.213, 2.162, 7.73], [2.275, 6.547, 7.652], [0.072, 6.521, 9.098], [-4.492, 6.45, 9.213], [0.038, 2.122, 9.268], [-4.37, 10.804, 9.394], [0.104, 4.4, 10.678], [-0.045, 8.599, 10.735], [4.262, 4.322, 10.881], [-4.385, 8.52, 10.902], [-2.15, 4.881, 11.988], [-2.138, 7.752, 12.274], [-6.3, 9.395, 12.665], [1.486, 4.909, 12.998], [-0.217, 0.602, 13.204], [1.041, 2.609, 14.394], [-1.908, 4.618, 14.652], [-4.676, 7.489, 14.674], [0.422, 6.802, 14.906], [-2.149, 7.318, 14.91], [-7.134, 7.968, 14.973], [-5.178, 10.105, 15.01], [-2.609, 9.835, 15.039], [-1.342, 2.246, 15.121], [-4.408, 5.016, 15.118], [3.511, 3.819, 15.205], [2.041, 2.833, 16.881], [-0.816, 5.726, 16.835], [-3.692, 8.643, 16.976], [-2.925, 3.552, 16.98], [-3.281, 6.152, 16.94], [-0.375, 3.301, 16.963], [-6.205, 9.049, 17.021], [-5.818, 6.563, 17.022], [0.048, 0.687, 17.033], [0.294, 6.861, 18.831], [-2.56, 9.746, 18.882], [3.232, 3.934, 18.83], [-2.183, 7.245, 18.849], [-5.087, 10.154, 18.874], [0.726, 4.378, 18.812], [-1.486, 2.125, 18.854], [-4.393, 5.031, 18.831], [-7.305, 7.909, 18.915], [-0.398, 3.244, 20.726], [-3.293, 6.123, 20.733], [-6.193, 9.03, 20.763], [-2.936, 3.616, 20.731], [-5.805, 6.489, 20.745], [-0.004, 0.697, 20.74], [2.112, 2.861, 20.725], [-0.778, 5.749, 20.718], [-3.669, 8.634, 20.772], [3.24, 3.966, 22.59], [0.331, 6.876, 22.62], [-2.553, 9.733, 22.65], [0.713, 4.376, 22.6], [-2.166, 7.199, 22.653], [-5.092, 10.155, 22.622], [-7.295, 7.874, 22.62], [-1.497, 2.137, 22.608], [-4.411, 5.057, 22.65]]}}], "notes_on_the_results": {"notes": ["in 1 of its 2 cells the two crystals have mixed, so the interface isn't abrupt: the barrier there is that of the mixed layer found, and not of the contact's own crystal and face, and the interface energy includes the heat of that reaction, as far as this thin cell and short search let it go", "the search could add or remove atoms at the chemical potentials given, as if from a reservoir, and the interface energy includes what that gained; had the two crystals been their only source, with pure elements left over or the alloy's proportions shifted, the same cells would give 0.87 J/m², or less if those elements reacted in turn", "the learned potential has this contact's own cell up to 4% from r²SCAN's, so its choice of cells, and the strain energy that the interface energy rests on, are less sure", "along (001) this ordered alloy is a stack of pure planes, and the search tried only three of each face's four endings, so which parent compound's layer meets the contact, and a surplus of up to a plane, may come from that limit or from only a slight preference"]}, "run_times": ["structure search with the learned potential PET-MAD, 2 runs (129 to 142 atoms): 453 s each on 16 vCPUs (Intel Xeon).", "r²SCAN relaxation in our DFT code, 2 runs (129 to 142 atoms): 174 to 259 s each on 16 vCPUs (AMD EPYC, Intel Xeon).", "r²SCAN single point in our DFT code (142 atoms): 1,164 s on 16 vCPUs (AMD EPYC).", "r²SCAN single point in our DFT code (129 atoms): 113 s on 16 vCPUs (AMD EPYC)."]}